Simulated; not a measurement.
{"formula": "Mg2ZrPt5", "space_group": "I4/mmm", "property": "plasma frequency and Fermi velocity", "method": {"name": "r²SCAN", "program": "The DFT code and BoltzTraP2 26.3.1", "known_error": "In our tests on 28 metals, its plasma frequencies missed the measured ones by 13% in the median and were mostly too high, most of all in the magnets Fe and FeSn, at 1.7 and 2.6 times the measured."}, "notes": ["BoltzTraP2 interpolated the bands from 161 irreducible k-points. The sums over the Fermi surface are at 300 K, without spin–orbit coupling. The plasma frequency is Drude's, unscreened. All electrons are taken to have one mean free path λ, which isn't calculated. Correlations that make electrons heavier are left out."], "values": {"plasma_frequency_eV": 4.22, "rms_fermi_velocity_1e5_m_per_s": 5.78, "resistivity_times_mean_free_path_1e-16_ohm_m2": 16.9, "lowest_plasma_frequency_eV": 4.05, "highest_plasma_frequency_eV": 4.31, "resistivity_times_mean_free_path_along_best_axis_1e-16_ohm_m2": 16.1, "resistivity_times_mean_free_path_along_worst_axis_1e-16_ohm_m2": 18.6}, "structure": {"cell": {"a": 4.07, "c": 15.336}, "sites": [["Mg", "4e", 0, 0, 0.2516], ["Zr", "2a", 0, 0, 0], ["Pt", "2b", 0, 0, 0.5], ["Pt", "8g", 0, 0.5, 0.13]], "relaxed_in": "r²SCAN", "starting_structure": "a calculated one from the Alexandria database"}, "ground_state": {"method": "r²SCAN", "program": "dft", "energy_above_hull_meV_per_atom": 48, "magnetic_order": "none"}, "notes_on_the_results": {"notes": ["The plasma frequency is 4.31 eV in the ab plane and 4.05 along c, with a root mean square of 4.22. On their own k-mesh, these sums have 0.32 states per eV and atom at the Fermi level.", "The resistivity times λ is 16.1 × 10⁻¹⁶ Ω m² in the ab plane and 18.6 along c, with a harmonic mean of 16.9."]}, "run_times": {"this_property": ["r²SCAN single point with band energies, 2 runs (8 atoms, 400 k-points): 15 s (bands at 65 k-points) and 17 s (bands at 161 k-points) on 4 vCPUs (AMD EPYC).", "r²SCAN single point with band energies (8 atoms, 400 k-points, bands at 320 k-points): 13 s on 16 vCPUs (AMD EPYC).", "BoltzTraP2, band interpolation and Boltzmann transport, 2 runs (8 atoms, 5 bands): 8 s (65 irreducible k-points) and 9 s (161 irreducible k-points) on 4 vCPUs (AMD EPYC).", "Together these used 6.7 vCPU-minutes."]}}